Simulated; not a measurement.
{"formula": "AgCrSnSe2S2", "space_group": "Imm2", "property": "piezoelectric response", "method": {"name": "r²SCAN, from the Berry phases and stresses of strained cells, the Born charges and the vibrations at Γ, at 0 K, with those charges from Berry phases, and with the electronic permittivity in PBEsol+U (U = 2.8 eV on Cr), in its magnetic order", "program": "dft", "known_error": "In our tests of r²SCAN on three crystals like wurtzite, d₃₃ was 2 to 20% from the measured one, and a soft crystal's coefficients, or those whose electrons' and atoms' parts largely cancel, can be much further off; none of those tests was on a magnet."}, "notes": ["The coefficients are the independent ones of one domain, in Voigt's notation, with x along a and y in the plane of a and b. e is for a held strain, and d for a free crystal. Both change sign in the inverted crystal.", "The values leave out spin–orbit coupling.", "The remaining notes are on the crystal's structure and ground state.", "r²SCAN can choose the wrong magnetic order, or give one to a crystal that really has none."], "caution": "Some of these results are doubtful; see the notes after them.", "values": {"largest_longitudinal_e_C_per_m2": null, "largest_longitudinal_d_pC_per_N": null, "largest_shear_d_pC_per_N": null, "size_of_hydrostatic_d_pC_per_N": null, "largest_longitudinal_g_mV_m_per_N": null, "largest_thickness_coupling_k2_percent": null, "largest_shear_thickness_coupling_k2_percent": null, "largest_clamped_film_e31f_C_per_m2": null, "largest_harvesting_figure_GPa": null, "e_C_per_m2": null, "d_pC_per_N": null}, "structure": {"cell": {"a": 7.512, "b": 7.753, "c": 10.698}, "sites": [["Ag", "2a", 0, 0, 0], ["Ag", "2b", 0, 0.5, 0.2834], ["Cr", "4c", 0.2411, 0, 0.3981], ["Sn", "4d", 0, 0.2444, 0.6402], ["Se", "4c", 0.2554, 0, 0.1595], ["Se", "4d", 0, 0.2854, 0.8897], ["S", "4c", 0.2367, 0, 0.6271], ["S", "4d", 0, 0.2139, 0.4013]], "relaxed_in": "r²SCAN", "starting_structure": "a calculated one from the Materials Project"}, "ground_state": {"method": "r²SCAN", "program": "dft", "energy_above_hull_meV_per_atom": 12, "magnetic_order": "antiferromagnetic"}, "notes_on_the_results": {"notes": ["Those differ slightly, which adds to the error of any difference between the runs, and can by itself fail a check.", "Perturbation theory here doesn't take r²SCAN with spin, so the electronic permittivity, on which k² and g rest in part, is PBEsol+U's. HSE06 gave no electronic permittivity. The response to a field didn't converge with the k-points of our usual mesh, and no finer one was run. So PBEsol stood in for HSE06, with a U of 2.8 eV on Cr. In our tests PBEsol+U's value was 8 to 34% above HSE06's in seven magnets, and 81% in one with a narrow gap, so it doesn't compare well with another crystal's in HSE06.", "The numbers that follow are only as calculated, and are too unsure to count as results. In PBEsol+U the least direct gap is only 0.25 eV, under our limit of 0.3 eV, below which the response to a field may not be converged.", "Piezoelectric stress coefficients, with x along a and y in the plane of a and b: e₁₅ = −0.04, e₂₄ = 0.00, e₃₁ = 0.04, e₃₂ = 0.08 and e₃₃ = −0.03 C/m². Strain coefficients, for a free crystal, as calculated but too unsure to count: d₁₅ = −1.1, d₂₄ = 0.0, d₃₁ = 0.6, d₃₂ = 1.1 and d₃₃ = −1.4 pC/N.", "Elastic constants, with the atoms free and no field: C₁₁ = 103, C₁₂ = 42.1, C₁₃ = 53.6, C₂₂ = 123, C₂₃ = 62.8, C₃₃ = 94.5, C₄₄ = 36.9, C₅₅ = 35.0 and C₆₆ = 16.8 GPa.", "The longitudinal e is largest in size along c, at −0.03 C/m². Of that, −0.06 comes from the electrons with the atoms held, and +0.03 from the atoms' shifts.", "A plate's most nearly longitudinal thickness vibration has a coupling k² of under 0.1%, however the plate is cut. A shear thickness vibration's k² is under 0.1% in any cut.", "In a film that its substrate holds in the plane, the transverse coefficient e₃₁,f, which is the charge on its faces for a stretch in the plane, is up to 0.10 C/m² in size, with the film's normal along c. With that normal, e₃₁,f is +0.10 C/m² for a stretch along (x, y, z) = (0.00, 1.00, 0.00), against +0.05 for one across that. Of the +0.10, +0.09 comes from the electrons with the atoms held, and +0.01 from the atoms' shifts. The harvesting figure e₃₁,f²/ε is up to 0.06 GPa, with the normal along c, where the film's relative permittivity is 16.9.", "In size, the largest longitudinal d is 1.4 pC/N, along c. The largest voltage coefficient g of a plate with electrodes on its faces, which is d over the free crystal's permittivity, both along its normal, is 9.5 mV m/N, along c. The largest shear coefficient of any cut is 2.0 pC/N in size, with the field along (x, y, z) = (0.00, 0.58, 0.82), and the shear in a plane that contains the field. The hydrostatic coefficient, which is the polarisation that an equal pressure on all sides gives, is 0.3 pC/N in size. For a field along the polar axis, in whichever sense gives the larger result, the least of the three principal strain coefficients is −1.1 pC/N.", "No total e here reaches 0.1 C/m², and two programs' values can differ by 0.02 C/m², so e and the figures that follow from it are rough.", "A comparison in PBEsol, with a U of 2.8 eV on Cr, on the crystal relaxed again, gave no result. In PBEsol+U the least direct gap is only 0.30 eV, under our limit of 0.3 eV, below which the response to a field may not be converged. That relaxation, and any run in PBEsol with phonons or Berry phases, count in this record's times, but not in its values.", "The remaining notes are on the crystal's structure and ground state.", "Without a U, the gap in r²SCAN of a compound with moments on an open d shell can be several times too narrow."]}, "run_times": {"this_property": ["r²SCAN finite-difference Γ-point phonons with their ground state (28 atoms, 72 k-points, spin-polarised): 25 min on 16 vCPUs (AMD EPYC).", "r²SCAN single point with Berry-phase polarisation, 38 runs (28 atoms, spin-polarised): from 38 s to 2.6 min (both of those: 100 k-points) on 16 vCPUs (AMD EPYC), summing to 59 min.", "HSE06 single point (28 atoms, 18 k-points, spin-polarised): 2.2 min on 16 vCPUs (AMD EPYC).", "HSE06 DFPT permittivity and Born charges with their ground state (28 atoms, 18 k-points, spin-polarised): 3.4 h on 32 vCPUs (Intel Xeon).", "PBEsol+U single point, 6 runs (28 atoms, 3×3×3 k-mesh, spin-polarised): 31 to 67 s each on 4 vCPUs (AMD EPYC), summing to 5.0 min.", "PBEsol+U single point, 3 runs (28 atoms, spin-polarised): from 22 s (72 k-points) to 25 s (64 k-points) on 16 vCPUs (AMD EPYC), summing to 71 s.", "PBEsol+U search for the lowest filling of the orbitals (28 atoms, 4 k-points, spin-polarised, light settings): 19 s on 4 vCPUs (AMD EPYC).", "PBEsol+U single point with band energies, 4 runs (28 atoms, 72 k-points, spin-polarised): from 27 s (bands at 4 k-points) to 1.9 min (bands at 72 k-points) on 16 vCPUs (AMD EPYC), summing to 4.3 min.", "PBEsol+U DFPT permittivity and Born charges with their ground state (28 atoms, 72 k-points, spin-polarised): 46 min on 32 vCPUs (Intel Xeon).", "PBEsol+U DFPT permittivity and Born charges with their ground state (28 atoms, 240 k-points, further k-points of its own for the field's response, spin-polarised): 23 min on 16 vCPUs (AMD EPYC).", "PBEsol+U relaxation (28 atoms, 36 k-points, spin-polarised, 6 steps): 40 s on 16 vCPUs (AMD EPYC).", "Together these used 164 vCPU-hours."]}}